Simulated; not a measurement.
{"formula": "Rb2MnIr3O12", "space_group": "R-3m", "property": "plasma frequency and Fermi velocity", "method": {"name": "r²SCAN", "program": "The DFT code and BoltzTraP2 26.3.1", "known_error": "In our tests on 28 metals, its plasma frequencies missed the measured ones by 13% in the median and were mostly too high, most of all in the magnets Fe and FeSn, at 1.7 and 2.6 times the measured."}, "notes": ["BoltzTraP2 interpolated the bands from 231 irreducible k-points. The sums over the Fermi surface are at 300 K, without spin–orbit coupling. The plasma frequency is Drude's, unscreened. All electrons are taken to have one mean free path λ, which isn't calculated. Correlations that make electrons heavier are left out.", "These are the figures of the magnetic order that is given, and can change much with that order.", "The remaining notes are on the crystal's structure and ground state.", "Without a U, r²SCAN can turn an insulating oxide or halide with moments into a metal.", "The magnetic orders were compared without spin–orbit coupling, which is strong on Ir, and can change which is lowest.", "r²SCAN can give a metal moments that are too large, or that the real one lacks, and can choose the wrong order."], "structure": {"cell": {"a": 7.104, "c": 17.117}, "sites": [["Rb", "6c", 0, 0, 0.37], ["Mn", "3a", 0, 0, 0], ["Ir", "9d", 0.5, 0, 0.5], ["O", "18h", 0.1246, 0.8754, 0.9386], ["O", "18h", 0.1304, 0.8696, 0.1935]], "relaxed_in": "r²SCAN", "starting_structure": "a calculated one from the Alexandria database"}, "values": {"plasma_frequency_eV": 1.89, "rms_fermi_velocity_1e5_m_per_s": 1.98, "resistivity_times_mean_free_path_1e-16_ohm_m2": 30.6, "lowest_plasma_frequency_eV": 1.63, "highest_plasma_frequency_eV": 2.01, "resistivity_times_mean_free_path_along_best_axis_1e-16_ohm_m2": 27.3, "resistivity_times_mean_free_path_along_worst_axis_1e-16_ohm_m2": 40.3, "spin_polarisation_of_current_percent": -10}, "ground_state": {"method": "r²SCAN", "program": "dft", "energy_above_hull_meV_per_atom": 33, "magnetic_order": "ferrimagnetic"}, "notes_on_the_results": {"notes": ["The plasma frequency is 2.01 eV in the ab plane and 1.63 along c, with a root mean square of 1.89.", "The resistivity times λ is 27.3 × 10⁻¹⁶ Ω m² in the ab plane and 40.3 along c, with a harmonic mean of 30.6.", "The mean plasma frequency is 1.27 eV for the majority spin and 1.40 eV for the minority spin, which add in squares. In these sums the two spins have 0.35 and 0.13 states per eV and atom, with root-mean-square velocities of 1.57 and 2.78 × 10⁵ m/s. With one relaxation time, the current's spin polarisation is 10%, in favour of the minority spin."]}, "run_times": {"this_property": ["r²SCAN single point with band energies, 5 runs (18 atoms, 7×7×7 k-mesh, spin-polarised): from 23 s (bands at 44 k-points) to 70 s (bands at 320 k-points) on 16 vCPUs, summing to 3.9 min.", "BoltzTraP2, band interpolation and Boltzmann transport, 3 runs (18 atoms, 11 bands): from 4 s (44 irreducible k-points) to 4 s (231 irreducible k-points) on 4 vCPUs (AMD EPYC), summing to 12 s.", "Together these used 62 vCPU-minutes."]}}